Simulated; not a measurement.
{"formula": "Ca2MgPd3Ge4", "space_group": "P-4m2", "property": "Bader charges", "method": {"name": "r²SCAN, with Bader's analysis of the density", "program": "our DFT code", "known_error": "In our tests on over 100 crystals, our DFT code's and VASP's mean charges of an element differed by 0.01 e in the median, and by about 0.3 e at most, in perchlorates, where our DFT code's match a calculation with all the electrons."}, "notes": ["Sites are numbered by element in the order of the structure's list, and are given only where an element's atoms differ by 0.05 e or more.", "A Bader charge is not an oxidation state: in a salt it's usually smaller, and in an alloy it also counts how the atoms share the space.", "Our own script averages the atoms' charges, and gives any maximum of the density on a bond between two like atoms of a non-metal or metalloid to those atoms.", "Electrons between the atoms, as in an electride, count as an atom's unless the density has a maximum there."], "structure": {"cell": {"a": 4.223, "c": 10.85}, "sites": [["Ca", "2g", 0, 0.5, 0.2553], ["Mg", "1a", 0, 0, 0], ["Pd", "1b", 0.5, 0.5, 0], ["Pd", "2g", 0, 0.5, 0.6266], ["Ge", "1c", 0.5, 0.5, 0.5], ["Ge", "1d", 0, 0, 0.5], ["Ge", "2g", 0, 0.5, 0.8539]], "relaxed_in": "r²SCAN", "starting_structure": "a calculated one from the Alexandria database"}, "values": {"mean_charges_e": {"Ca": 1.43, "Mg": 1.55, "Pd": -0.89, "Ge": -0.43}, "charges_of_unlike_sites_e": {"Pd1": -0.94, "Pd2": -0.87, "Ge1": 0.09, "Ge2": 0.1, "Ge3": -0.97}, "mean_basin_volumes_Å3": {"Ca": 14.2, "Mg": 6.2, "Pd": 23.1, "Ge": 22.4}}, "ground_state": {"method": "r²SCAN", "program": "our DFT code", "energy_above_hull_meV_per_atom": 68, "magnetic_order": "none"}, "run_times": {"this_property": ["Our DFT code, r²SCAN single point with Bader charges (10 atoms, 432 k-points): 40 s on 4 vCPUs (AMD EPYC)."]}}